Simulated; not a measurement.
{"material": "In₀.₃₁₂₅Al₀.₁₈₇₅Ga₀.₅N/In₀.₁₂₅Ga₀.₈₇₅N on In₀.₁₂₅Ga₀.₈₇₅N(0001)", "family": "junctions of wurtzite nitrides and oxides", "design": {"substrate": "In0.125Ga0.875N", "face": "0001", "first": "In0.3125Al0.1875Ga0.5N", "second": "In0.125Ga0.875N"}, "junction": "In₀.₃₁₂₅Al₀.₁₈₇₅Ga₀.₅N/In₀.₁₂₅Ga₀.₈₇₅N on In₀.₁₂₅Ga₀.₈₇₅N(0001)", "substrate": "In0.125Ga0.875N", "face": "0001", "method": "VASP. Each layer is strained to the substrate's lattice and relaxed in r²SCAN+rVV10. Its band edges are HSE06's, plus the shift that spin–orbit coupling gives the valence edge in r²SCAN. A superlattice of the two, relaxed in r²SCAN, lines them up. An alloy's conduction edge is the centre of its lowest unfolded valley.", "check_against_measurements": {"summary": "Against ten measured wurtzite junctions, all with GaN or ZnO as one side, changes in the barrier for holes were worse than predicting none. That comes from ScAlN on GaN, which missed a second-hand value (Jin et al., 2020, as quoted by Lonergan et al., 2026) by 0.79 eV. Our DFT code gives the same barrier within 0.01, and the cause is unchecked. Scandium was left out of these rules after that was seen. The other nine missed by 0.07 on average, where their measured barriers average only 0.11 and none is over 0.25, so they miss the bar too. Of four barriers for electrons, two came out at about half the measured value, and one at over twice it. Larger barriers are unchecked, and the gaps weren't scored.", "properties": {"barrier for electrons": {"bar": "missed, with only four measured junctions against the six needed, which were 0.18 eV off on barriers that average 0.33", "least_change_taken_as_resolved": "0.35 eV"}, "barrier for holes": {"bar": "missed, with an error in a change of 0.25 eV, or 0.09 without one junction with scandium, where predicting no change has 0.17 and the bar is half of that", "least_change_taken_as_resolved": "0.35 eV"}}, "failed": {"barrier for holes, counting one junction with scandium, which was then left out of the family": "an error in a change of 0.25 eV, against a bar of 0.09 and 0.17 for predicting no change"}}, "limits": "The atoms are at rest and the interfaces abrupt. Each layer is taken as coherent and uniform, whether or not it could be grown so. This method's gaps are mostly too small, by up to about 0.3 eV in cubic III–V compounds, 0.5 in cubic II–VI ones and 0.9 in ZnO, so it can close a narrow gap that is really open. On this polar face the layers' polarisation gives them fields. The barriers are the steps at the interfaces, without those. An alloy's small cell can split its top valence bands without any strain, which lifts its valence edge. The small cell also mixes the valleys, so the conduction edge can lie 0.3 eV above the cell's lowest level, and is then uncertain by about 0.1. The line-up is the mean over two cuts of the alloy's cell, of which the first is shown.", "definition": "A barrier is the step in energy that a carrier meets in passing from the first layer into the second, as the mean of the superlattice's two interfaces. For electrons it is the second layer's conduction edge less the first's, and for holes the first layer's valence edge less the second's.", "barriers_eV": {"HSE06": {"electrons": 0.258, "holes": 0.08}, "HSE06 with spin–orbit coupling": {"electrons": 0.258, "holes": 0.086}}, "alignment_as_calculated": "of type I, with both carriers in the first layer, though its smaller barrier is near enough to zero for the method's error to change the type", "fields_along_0001_in_the_superlattices_layers_MV_per_cm": [-1.4, 1.4], "first_layer": {"material": "In0.3125Al0.1875Ga0.5N", "cell": "one special quasirandom structure of 32 atoms", "unstrained_a_by_Vegards_law_A": 3.28, "mean_strain_in_plane_percent": -1.62, "strain_along_growth_axis_percent": 1.13, "mean_tensile_stress_in_plane_GPa": -6.2, "mean_bond_lengths_A": {"Al–N": 1.901, "Ga–N": 1.958, "In–N": 2.103}, "band_gap_eV": {"HSE06": 2.344, "HSE06 with spin–orbit coupling": 2.345}, "HSE06_valleys_above_conduction_edge_eV": {"Γ": [0.0], "U": [2.42, 2.46, 2.49], "K": [3.32], "M": [3.54, 3.52, 3.55]}, "r2SCAN_splitting_of_top_two_valence_bands_by_strain_and_the_cells_low_symmetry_eV": 0.056, "structure_before_relaxing": {"cell_A": [[6.454, 0.0, 0.0], [-3.227, 5.589, 0.0], [0.0, 0.0, 10.72]], "symbols": ["In", "N", "Ga", "N", "In", "N", "Ga", "N", "Al", "N", "Ga", "N", "In", "N", "Ga", "N", "Ga", "N", "Ga", "N", "Al", "N", "In", "N", "Ga", "N", "Ga", "N", "In", "N", "Al", "N"], "positions_A": [[-0.0, 1.863, 1.34], [-0.0, 1.863, 3.35], [1.614, 0.932, 4.02], [1.614, 0.932, 0.67], [-0.0, 1.863, 6.7], [-0.0, 1.863, 8.71], [1.614, 0.932, 9.38], [1.614, 0.932, 6.03], [-1.614, 4.658, 1.34], [-1.614, 4.658, 3.35], [-0.0, 3.726, 4.02], [-0.0, 3.726, 0.67], [-1.614, 4.658, 6.7], [-1.614, 4.658, 8.71], [-0.0, 3.726, 9.38], [-0.0, 3.726, 6.03], [3.227, 1.863, 1.34], [3.227, 1.863, 3.35], [4.84, 0.932, 4.02], [4.84, 0.932, 0.67], [3.227, 1.863, 6.7], [3.227, 1.863, 8.71], [4.84, 0.932, 9.38], [4.84, 0.932, 6.03], [1.614, 4.658, 1.34], [1.614, 4.658, 3.35], [3.227, 3.726, 4.02], [3.227, 3.726, 0.67], [1.614, 4.658, 6.7], [1.614, 4.658, 8.71], [3.227, 3.726, 9.38], [3.227, 3.726, 6.03]]}, "structure_after_relaxing": {"cell_A": [[6.454, 0.0, 0.0], [-3.227, 5.589, 0.0], [0.0, 0.0, 10.736]], "symbols": ["In", "N", "Ga", "N", "In", "N", "Ga", "N", "Al", "N", "Ga", "N", "In", "N", "Ga", "N", "Ga", "N", "Ga", "N", "Al", "N", "In", "N", "Ga", "N", "Ga", "N", "In", "N", "Al", "N"], "positions_A": [[0.037, 1.853, 1.398], [-0.002, 1.844, 3.517], [1.641, 0.912, 4.008], [1.732, 0.841, 0.643], [0.012, 1.877, 6.682], [0.099, 1.933, 8.836], [1.652, 0.953, 9.429], [1.753, 0.984, 5.942], [-1.609, 4.66, 1.308], [-1.63, 4.666, 3.236], [-0.018, 3.75, 3.948], [-0.024, 3.846, 0.705], [-1.634, 4.653, 6.762], [-1.656, 4.634, 8.907], [0.01, 3.746, 9.5], [-0.023, 3.761, 5.84], [3.22, 1.861, 1.376], [3.214, 1.862, 3.317], [4.802, 0.928, 4.016], [4.749, 0.875, 0.797], [3.209, 1.882, 6.644], [3.128, 1.985, 8.593], [4.791, 0.952, 9.432], [4.697, 1.0, 5.973], [1.623, 4.641, 1.372], [1.622, 4.653, 3.339], [3.238, 3.713, 3.955], [3.265, 3.724, 0.658], [1.626, 4.634, 6.712], [1.654, 4.526, 8.847], [3.216, 3.702, 9.458], [3.239, 3.578, 5.891]]}}, "second_layer": {"material": "In0.125Ga0.875N", "cell": "one special quasirandom structure of 32 atoms", "unstrained_a_by_Vegards_law_A": 3.227, "mean_strain_in_plane_percent": 0.0, "strain_along_growth_axis_percent": 0.04, "mean_tensile_stress_in_plane_GPa": -0.1, "mean_bond_lengths_A": {"Ga–N": 1.957, "In–N": 2.102}, "band_gap_eV": {"HSE06": 2.683, "HSE06 with spin–orbit coupling": 2.689}, "HSE06_valleys_above_conduction_edge_eV": {"Γ": [0.0], "U": [2.45, 2.42, 2.45], "M": [3.44, 3.43, 3.44], "K": [3.48]}, "r2SCAN_splitting_of_top_two_valence_bands_by_strain_and_the_cells_low_symmetry_eV": 0.019, "structure_before_relaxing": {"cell_A": [[6.454, 0.0, 0.0], [-3.227, 5.589, 0.0], [0.0, 0.0, 10.496]], "symbols": ["In", "N", "Ga", "N", "Ga", "N", "Ga", "N", "Ga", "N", "In", "N", "Ga", "N", "Ga", "N", "Ga", "N", "Ga", "N", "Ga", "N", "Ga", "N", "Ga", "N", "Ga", "N", "Ga", "N", "Ga", "N"], "positions_A": [[-0.0, 1.863, 1.312], [-0.0, 1.863, 3.28], [1.614, 0.932, 3.936], [1.614, 0.932, 0.656], [-0.0, 1.863, 6.56], [-0.0, 1.863, 8.528], [1.614, 0.932, 9.184], [1.614, 0.932, 5.904], [-1.614, 4.658, 1.312], [-1.614, 4.658, 3.28], [-0.0, 3.726, 3.936], [-0.0, 3.726, 0.656], [-1.614, 4.658, 6.56], [-1.614, 4.658, 8.528], [-0.0, 3.726, 9.184], [-0.0, 3.726, 5.904], [3.227, 1.863, 1.312], [3.227, 1.863, 3.28], [4.84, 0.932, 3.936], [4.84, 0.932, 0.656], [3.227, 1.863, 6.56], [3.227, 1.863, 8.528], [4.84, 0.932, 9.184], [4.84, 0.932, 5.904], [1.614, 4.658, 1.312], [1.614, 4.658, 3.28], [3.227, 3.726, 3.936], [3.227, 3.726, 0.656], [1.614, 4.658, 6.56], [1.614, 4.658, 8.528], [3.227, 3.726, 9.184], [3.227, 3.726, 5.904]]}, "structure_after_relaxing": {"cell_A": [[6.454, 0.0, 0.0], [-3.227, 5.589, 0.0], [0.0, 0.0, 10.501]], "symbols": ["In", "N", "Ga", "N", "Ga", "N", "Ga", "N", "Ga", "N", "In", "N", "Ga", "N", "Ga", "N", "Ga", "N", "Ga", "N", "Ga", "N", "Ga", "N", "Ga", "N", "Ga", "N", "Ga", "N", "Ga", "N"], "positions_A": [[-0.0, 1.85, 1.288], [-0.0, 1.759, 3.399], [1.618, 0.919, 3.966], [1.72, 0.884, 0.586], [0.0, 1.84, 6.599], [0.0, 1.853, 8.568], [1.636, 0.926, 9.153], [1.619, 0.919, 5.936], [-1.62, 4.673, 1.262], [-1.708, 4.721, 3.216], [0.0, 3.76, 3.983], [0.0, 3.838, 0.604], [-1.635, 4.657, 6.601], [-1.632, 4.655, 8.546], [-0.0, 3.744, 9.149], [-0.0, 3.726, 6.102], [3.227, 1.852, 1.302], [3.227, 1.86, 3.292], [4.835, 0.919, 3.966], [4.734, 0.884, 0.586], [3.227, 1.868, 6.55], [3.227, 1.874, 8.504], [4.818, 0.926, 9.153], [4.835, 0.919, 5.936], [1.62, 4.673, 1.262], [1.708, 4.721, 3.216], [3.227, 3.74, 3.909], [3.227, 3.714, 0.649], [1.635, 4.657, 6.601], [1.632, 4.655, 8.546], [3.227, 3.716, 9.187], [3.227, 3.728, 5.892]]}}, "superlattice_before_relaxing": {"cell_A": [[6.454, 0.0, 0.0], [-3.227, 5.589, 0.0], [0.0, 0.0, 31.855]], "symbols": ["In", "N", "Ga", "N", "In", "N", "Ga", "N", "Al", "N", "Ga", "N", "In", "N", "Ga", "N", "Ga", "N", "Ga", "N", "Al", "N", "In", "N", "Ga", "N", "Ga", "N", "In", "N", "Al", "N", "In", "N", "Ga", "N", "Al", "N", "Ga", "N", "Ga", "N", "Ga", "N", "Ga", "N", "Ga", "N", "In", "N", "Ga", "N", "Ga", "N", "Ga", "N", "Ga", "N", "In", "N", "Ga", "N", "Ga", "N", "Ga", "N", "Ga", "N", "Ga", "N", "Ga", "N", "Ga", "N", "Ga", "N", "Ga", "N", "Ga", "N", "In", "N", "Ga", "N", "Ga", "N", "In", "N", "Ga", "N", "Ga", "N", "Ga", "N", "Ga", "N"], "positions_A": [[0.037, 1.853, 1.398], [-0.002, 1.844, 3.517], [1.641, 0.912, 4.008], [1.732, 0.841, 0.643], [0.012, 1.877, 6.682], [0.099, 1.933, 8.836], [1.652, 0.953, 9.429], [1.753, 0.984, 5.942], [-1.609, 4.66, 1.308], [-1.63, 4.666, 3.236], [-0.018, 3.75, 3.948], [-0.024, 3.846, 0.705], [-1.634, 4.653, 6.762], [-1.656, 4.634, 8.907], [0.01, 3.746, 9.5], [-0.023, 3.761, 5.84], [3.22, 1.861, 1.376], [3.214, 1.862, 3.317], [4.802, 0.928, 4.016], [4.749, 0.875, 0.797], [3.209, 1.882, 6.644], [3.128, 1.985, 8.593], [4.791, 0.952, 9.432], [4.697, 1.0, 5.973], [1.623, 4.641, 1.372], [1.622, 4.653, 3.339], [3.238, 3.713, 3.955], [3.265, 3.724, 0.658], [1.626, 4.634, 6.712], [1.654, 4.526, 8.847], [3.216, 3.702, 9.458], [3.239, 3.578, 5.891], [0.037, 1.853, 12.134], [-0.002, 1.844, 14.253], [1.641, 0.912, 14.744], [1.732, 0.841, 11.379], [-1.609, 4.66, 12.044], [-1.63, 4.666, 13.972], [-0.018, 3.75, 14.684], [-0.024, 3.846, 11.441], [3.22, 1.861, 12.112], [3.214, 1.862, 14.053], [4.802, 0.928, 14.752], [4.749, 0.875, 11.533], [1.623, 4.641, 12.108], [1.622, 4.653, 14.075], [3.238, 3.713, 14.691], [3.265, 3.724, 11.394], [-0.0, 1.85, 17.392], [-0.0, 1.759, 19.503], [1.618, 0.919, 20.07], [1.72, 0.884, 16.69], [0.0, 1.84, 22.704], [0.0, 1.853, 24.672], [1.636, 0.926, 25.257], [1.619, 0.919, 22.04], [-1.62, 4.673, 17.366], [-1.708, 4.721, 19.32], [0.0, 3.76, 20.088], [0.0, 3.838, 16.708], [-1.635, 4.657, 22.705], [-1.632, 4.655, 24.65], [-0.0, 3.744, 25.254], [-0.0, 3.726, 22.206], [3.227, 1.852, 17.406], [3.227, 1.86, 19.396], [4.835, 0.919, 20.07], [4.734, 0.884, 16.69], [3.227, 1.868, 22.654], [3.227, 1.874, 24.608], [4.818, 0.926, 25.257], [4.835, 0.919, 22.04], [1.62, 4.673, 17.366], [1.708, 4.721, 19.32], [3.227, 3.74, 20.013], [3.227, 3.714, 16.753], [1.635, 4.657, 22.705], [1.632, 4.655, 24.65], [3.227, 3.716, 25.291], [3.227, 3.728, 21.996], [-0.0, 1.85, 27.892], [-0.0, 1.759, 30.004], [1.618, 0.919, 30.571], [1.72, 0.884, 27.19], [-1.62, 4.673, 27.867], [-1.708, 4.721, 29.821], [0.0, 3.76, 30.588], [0.0, 3.838, 27.209], [3.227, 1.852, 27.907], [3.227, 1.86, 29.896], [4.835, 0.919, 30.571], [4.734, 0.884, 27.19], [1.62, 4.673, 27.867], [1.708, 4.721, 29.821], [3.227, 3.74, 30.514], [3.227, 3.714, 27.253]]}, "superlattice_after_relaxing": {"cell_A": [[6.454, 0.0, 0.0], [-3.227, 5.589, 0.0], [0.0, 0.0, 31.855]], "symbols": ["In", "N", "Ga", "N", "In", "N", "Ga", "N", "Al", "N", "Ga", "N", "In", "N", "Ga", "N", "Ga", "N", "Ga", "N", "Al", "N", "In", "N", "Ga", "N", "Ga", "N", "In", "N", "Al", "N", "In", "N", "Ga", "N", "Al", "N", "Ga", "N", "Ga", "N", "Ga", "N", "Ga", "N", "Ga", "N", "In", "N", "Ga", "N", "Ga", "N", "Ga", "N", "Ga", "N", "In", "N", "Ga", "N", "Ga", "N", "Ga", "N", "Ga", "N", "Ga", "N", "Ga", "N", "Ga", "N", "Ga", "N", "Ga", "N", "Ga", "N", "In", "N", "Ga", "N", "Ga", "N", "In", "N", "Ga", "N", "Ga", "N", "Ga", "N", "Ga", "N"], "positions_A": [[0.001, 1.802, 1.38], [-0.006, 1.839, 3.511], [1.644, 0.923, 4.011], [1.719, 0.803, 0.659], [0.017, 1.88, 6.697], [0.099, 1.937, 8.855], [1.65, 0.957, 9.446], [1.757, 0.992, 5.951], [-1.618, 4.656, 1.382], [-1.64, 4.671, 3.288], [-0.014, 3.748, 3.943], [-0.032, 3.835, 0.865], [-1.631, 4.655, 6.758], [-1.656, 4.641, 8.913], [0.008, 3.752, 9.509], [-0.016, 3.759, 5.845], [3.227, 1.838, 1.323], [3.226, 1.856, 3.291], [4.803, 0.936, 4.04], [4.732, 0.844, 0.633], [3.209, 1.885, 6.664], [3.128, 1.989, 8.615], [4.792, 0.958, 9.453], [4.697, 1.007, 5.997], [1.628, 4.657, 1.39], [1.63, 4.672, 3.357], [3.233, 3.706, 3.964], [3.268, 3.738, 0.695], [1.627, 4.637, 6.722], [1.654, 4.534, 8.863], [3.218, 3.71, 9.468], [3.236, 3.575, 5.905], [0.038, 1.875, 12.162], [0.001, 1.871, 14.292], [1.645, 0.909, 14.746], [1.729, 0.851, 11.407], [-1.608, 4.665, 12.061], [-1.625, 4.662, 13.994], [-0.013, 3.775, 14.749], [-0.026, 3.857, 11.45], [3.219, 1.876, 12.131], [3.213, 1.883, 14.081], [4.801, 0.918, 14.735], [4.752, 0.887, 11.563], [1.622, 4.644, 12.116], [1.619, 4.646, 14.082], [3.234, 3.735, 14.728], [3.268, 3.735, 11.407], [-0.003, 1.854, 17.342], [-0.001, 1.76, 19.461], [1.614, 0.923, 20.046], [1.724, 0.873, 16.672], [-0.001, 1.838, 22.688], [0.001, 1.848, 24.656], [1.635, 0.923, 25.248], [1.618, 0.919, 22.017], [-1.627, 4.674, 17.364], [-1.711, 4.718, 19.311], [0.001, 3.756, 20.068], [-0.008, 3.857, 16.695], [-1.634, 4.657, 22.687], [-1.629, 4.653, 24.633], [0.001, 3.738, 25.242], [0.0, 3.723, 22.187], [3.225, 1.858, 17.377], [3.225, 1.863, 19.368], [4.837, 0.921, 20.043], [4.724, 0.879, 16.666], [3.227, 1.864, 22.64], [3.229, 1.868, 24.596], [4.822, 0.923, 25.253], [4.835, 0.919, 22.015], [1.621, 4.675, 17.35], [1.709, 4.718, 19.301], [3.225, 3.738, 20.001], [3.229, 3.724, 16.705], [1.634, 4.657, 22.689], [1.632, 4.654, 24.635], [3.228, 3.714, 25.274], [3.226, 3.725, 21.982], [0.006, 1.848, 27.914], [0.006, 1.756, 30.039], [1.64, 0.896, 30.563], [1.718, 0.881, 27.183], [-1.619, 4.663, 27.853], [-1.709, 4.705, 29.802], [0.002, 3.773, 30.6], [0.003, 3.828, 27.198], [3.228, 1.853, 27.893], [3.228, 1.863, 29.88], [4.819, 0.901, 30.547], [4.743, 0.881, 27.19], [1.625, 4.662, 27.857], [1.717, 4.702, 29.811], [3.235, 3.735, 30.539], [3.229, 3.71, 27.231]]}, "run_times": ["r²SCAN+rVV10 relaxation of a strained layer in VASP, 2 runs (32 atoms): 2,017 to 3,160 s each on 16 vCPUs (Intel Xeon).", "r²SCAN and HSE06 levels of a strained layer in VASP, 2 runs (32 atoms): 3,275 to 4,897 s each on 16 vCPUs (AMD EPYC).", "r²SCAN levels of a strained layer, without and with spin–orbit coupling, in VASP, 2 runs (32 atoms): 931 to 946 s each on 16 vCPUs (AMD EPYC).", "r²SCAN relaxation of the superlattice in VASP, 2 runs (96 atoms): 1,181 to 2,403 s each on 60 vCPUs (AMD EPYC)."]}